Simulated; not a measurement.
{"formula": "Fe5Co3", "space_group": "P2/m", "property": "orbital make-up of the electronic states", "method": {"name": "r²SCAN, with Löwdin's projections of the states", "program": "our DFT code", "known_error": "In our tests on 61 crystals, our DFT code and VASP agreed within 0.05 eV on a centre and 1 point on a share nine times in ten, but another choice of orbitals often changes a share by 10 to 60% of itself, and typically moves a centre by 0.1 eV, or by 0.3 for an early metal's d and 0.7 for a metal's p."}, "notes": ["Our DFT code projects the states on free atoms' orbitals, made orthogonal by Löwdin's method, and our own script averages over energy, so counts and shares are approximate.", "A shell's centre is the mean energy of the middle 80% of its filled states, over all its element's atoms, and its marks are the means around their 10% and 90% points. Its count includes its share of the bonds, so a formally empty shell has one too.", "Energies are from the Fermi level, and states are counted down to −12 eV. A shell may have gaps between its marks, so its centre is a mean and needn't be a level. Weight in a distant band can pull a mark far out, and the centre too.", "Densities of states are of both spins, and are converged to about 5%, except beside narrow peaks and in dips. Those at the Fermi level are averaged over about 0.1 eV, so beside a steep edge they take in its tail.", "The rest of the states lies in shells that aren't named, such as most elements' outer s, or in no orbital, as between the atoms. Most metals' empty p shells aren't projected on, so their neighbours' counts and shares take in part of that weight.", "The remaining notes are on the crystal's structure and ground state.", "r²SCAN puts the magnetic metals Cr, Fe and Co too low in energy beside many of their compounds, so one that has been made can seem unstable, most of all where that element is among its competing phases.", "r²SCAN can give a metal moments that are too large, or that the real one lacks, and can choose the wrong order."], "values": {"filled_shells": {"Fe 3d": {"electrons_per_atom": 6.7, "centre_eV": -2.97, "lower_mark_eV": -5.1, "upper_mark_eV": -1.2}, "Co 3d": {"electrons_per_atom": 7.8, "centre_eV": -2.88, "lower_mark_eV": -4.9, "upper_mark_eV": -1.4}}, "states_at_the_fermi_level_per_eV_per_atom": 0.37, "mean_states_per_eV_per_atom_in_ranges_from_the_fermi_level": {"−1.5 to 0 eV": 0.72, "−0.3 to 0 eV": 0.34, "0 to 0.3 eV": 0.45, "0 to 1.5 eV": 0.82}, "shares_at_the_fermi_level_percent": {"Fe 3d": 53, "Co 3d": 23, "the rest": 24}, "states_at_the_fermi_level_per_eV_per_atom_of_its_element": {"Fe 3d": 0.31, "Co 3d": 0.22}}, "structure": {"cell": {"a": 4.728, "b": 4.014, "c": 4.91, "beta": 100.33}, "sites": [["Fe", "1a", 0, 0, 0], ["Fe", "2m", 0.4924, 0, 0.7486], ["Fe", "2n", 0.245, 0.5, 0.3751], ["Co", "1c", 0, 0, 0.5], ["Co", "2n", 0.2502, 0.5, 0.8759]], "relaxed_in": "r²SCAN", "starting_structure": "a calculated one from the Alexandria database"}, "ground_state": {"method": "r²SCAN", "program": "our DFT code", "energy_above_hull_meV_per_atom": 19, "magnetic_order": "ferromagnetic"}, "notes_on_the_results": {"notes": ["Within 1.5 eV of the Fermi level the density of states, per eV and atom and averaged over about 0.1 eV, is highest (1.88) at the lower end of that range. Within 1.5 eV of the Fermi level it is lowest (0.32) at −0.50 eV.", "The remaining notes are on the crystal's structure and ground state.", "The crystal lies 19 meV per atom above another structure of this formula, one from the Materials Project in space group Im-3m."]}, "run_times": {"this_property": ["Our DFT code, r²SCAN single point with density of states (8 atoms, 576 k-points, 3,136-point k-mesh for the density of states, spin-polarised): 2.0 min on 16 vCPUs (Intel Xeon)."]}}